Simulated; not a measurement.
{"formula": "Ag3MnF8", "space_group": "R-3", "property": "phonon spectrum", "method": {"name": "harmonic phonons by finite displacements in r²SCAN+U", "program": "The DFT code for the forces and phonopy 4.13 for the interpolation, with our own scripts for the force constants and sums", "known_error": "In our tests on crystals that r²SCAN makes magnetic metals, the highest optical frequency at Γ, without any longitudinal shift, was typically 4% from the measured one and at worst 19% (12 crystals), but it gave a stable ferromagnet (hcp Co) a large imaginary mode in two programs."}, "notes": ["The force constants are from frozen waves at 4 distinct wavevectors, on a superlattice that is at least 10 Å across. The softest waves were calculated again with more k-points.", "The electrons are smeared by 0.15 eV, which weakens any anomaly that comes from the Fermi surface.", "The sums over the modes are given whether or not the crystal survives to each temperature, and leave out anharmonicity, thermal expansion, the electrons' part and the spins' part.", "The k-points can move a metal's low modes far: in our tests a denser mesh raised one by half in one metal, and made a large imaginary one real in another.", "An instability that the Fermi surface causes between the calculated wavevectors could be missed, as could a weak one to a uniform strain.", "The Debye temperature is that of a Debye spectrum with the same mean frequency, and can lie far from the usual one, which rests on the sound waves.", "The dispersion's lines are in the reciprocal axes of the conventional cell, and run from Γ up to the wave that doubles the primitive cell. A point with * is interpolated, which is least sure for the lowest branches, and can make a real mode imaginary.", "Wavevectors q are in the reciprocal axes of the conventional cell.", "The remaining notes are on the crystal's structure and ground state.", "r²SCAN+U can choose the wrong magnetic order, or give one to a crystal that really has none."], "caution": "Some of these results are doubtful; see the notes after them.", "structure": {"cell": {"a": 7.428, "c": 10.141}, "sites": [["Ag", "9d", 0.5, 0, 0.5], ["Mn", "3b", 0, 0, 0.5], ["F", "6c", 0, 0, 0.1454], ["F", "18f", 0.0985, 0.5417, 0.2677]], "relaxed_in": "r²SCAN+U (U = 1.7 eV on Mn)", "starting_structure": "a guess, made by putting other elements into another crystal's structure, and relaxing or resizing it with learned potentials"}, "values": {"has_imaginary_modes": null, "highest_frequency_cm-1": 589, "optical_frequencies_at_gamma_cm-1": [4, 58, 61, 61, 76, 76, 94, 94, 102, 102, 145, 155, 160, 212, 212, 212, 225, 238, 238, 283, 283, 283, 303, 329, 329, 385, 385, 456, 456, 521, 562, 584, 584], "frequencies_at_zone_boundary_cm-1": {"q = (0, 0, 3/2)": [36, 36, 50, 57, 60, 60, 79, 79, 81, 102, 102, 106, 107, 107, 151, 178, 206, 221, 221, 236, 238, 238, 268, 268, 288, 309, 329, 329, 380, 380, 464, 464, 511, 576, 576, 589], "q = (1/2, 0, 1/2)": [38, 46, 48, 49, 60, 64, 76, 78, 84, 92, 106, 112, 124, 125, 141, 166, 180, 196, 214, 215, 244, 274, 284, 284, 301, 313, 323, 327, 356, 386, 458, 474, 520, 561, 562, 579], "q = (0, 1/2, 1)": [42, 49, 53, 54, 61, 71, 72, 77, 91, 100, 107, 111, 123, 125, 142, 152, 202, 205, 215, 216, 233, 274, 274, 290, 303, 314, 324, 325, 357, 381, 467, 470, 517, 557, 571, 579]}, "dispersion_cm-1": {"(ζ, 0, 0)": {"ζ = 0": [0, 0, 0, 4, 58, 61, 61, 76, 76, 94, 94, 102, 102, 145, 155, 160, 212, 212, 212, 225, 238, 238, 283, 283, 283, 303, 329, 329, 385, 385, 456, 456, 521, 562, 584, 584], "ζ = 3/4*": [27, 50, 54, 58, 63, 67, 78, 79, 87, 94, 96, 114, 116, 122, 139, 167, 206, 208, 211, 217, 242, 271, 273, 276, 292, 307, 326, 326, 371, 383, 468, 469, 517, 568, 569, 577], "ζ = 3/2": [42, 49, 53, 54, 61, 71, 72, 77, 91, 100, 107, 111, 123, 125, 142, 152, 202, 205, 215, 216, 233, 274, 274, 290, 303, 314, 324, 325, 357, 381, 467, 470, 517, 557, 571, 579]}, "(ζ, ζ, 0)": {"ζ = 0": [0, 0, 0, 4, 58, 61, 61, 76, 76, 94, 94, 102, 102, 145, 155, 160, 212, 212, 212, 225, 238, 238, 283, 283, 283, 303, 329, 329, 385, 385, 456, 456, 521, 562, 584, 584], "ζ = 1/3*": [35, 50, 53, 54, 58, 64, 73, 84, 84, 98, 109, 112, 122, 131, 132, 156, 190, 209, 213, 214, 236, 275, 279, 292, 303, 322, 326, 331, 332, 390, 464, 465, 517, 561, 573, 576], "ζ = 1/2": [42, 49, 53, 54, 61, 71, 72, 77, 91, 100, 107, 111, 123, 125, 142, 152, 202, 205, 215, 216, 233, 274, 274, 290, 303, 314, 324, 325, 357, 381, 467, 470, 517, 557, 571, 579]}, "(0, 0, ζ)": {"ζ = 0": [0, 0, 0, 4, 58, 61, 61, 76, 76, 94, 94, 102, 102, 145, 155, 160, 212, 212, 212, 225, 238, 238, 283, 283, 283, 303, 329, 329, 385, 385, 456, 456, 521, 562, 584, 584], "ζ = 3/4*": [28, 28, 55, 58, 66, 66, 74, 74, 88, 98, 98, 99, 121, 121, 135, 179, 210, 210, 215, 224, 239, 239, 276, 276, 290, 307, 326, 326, 383, 383, 472, 472, 522, 569, 570, 570], "ζ = 3/2": [36, 36, 50, 57, 60, 60, 79, 79, 81, 102, 102, 106, 107, 107, 151, 178, 206, 221, 221, 236, 238, 238, 268, 268, 288, 309, 329, 329, 380, 380, 464, 464, 511, 576, 576, 589]}}, "density_of_states": {"bin_width_cm-1": 40, "percent_of_modes": [3, 19, 14, 8, 3, 11, 6, 9, 7, 4, 0, 6, 2, 1, 8]}, "mean_frequency_cm-1": 235, "mean_frequency_by_element_cm-1": {"Ag": 100, "Mn": 366, "F": 270}, "debye_temperature_of_the_mean_frequency_K": 451, "widest_gap_cm-1": 66, "branch_groups": [{"branches": 30, "range_cm-1": [0, 390], "kinetic_energy_percent": {"F": 65, "Ag": 30}}, {"branches": 2, "range_cm-1": [456, 474], "kinetic_energy_percent": {"F": 100}}, {"branches": 1, "range_cm-1": [511, 524], "kinetic_energy_percent": {"F": 99}}, {"branches": 3, "range_cm-1": [557, 589], "kinetic_energy_percent": {"F": 53, "Mn": 47}}], "zero_point_energy_meV_per_atom": 43.7, "vibrational_free_energy_meV_per_atom": {"50 K": 43, "100 K": 39, "200 K": 21, "298 K": -7, "600 K": -131, "1000 K": -353}, "vibrational_entropy_J_per_K_mol_atoms": {"50 K": 4.7, "100 K": 11.5, "200 K": 22.6, "298 K": 30.8, "600 K": 47.0, "1000 K": 59.4}, "isochoric_heat_capacity_J_per_K_mol_atoms": {"50 K": 7.2, "100 K": 12.8, "200 K": 19.1, "298 K": 21.7, "600 K": 24.0, "1000 K": 24.6}, "isochoric_specific_heat_at_298_K_J_per_g_K": 0.491, "mean_on_site_force_constant_N_per_m": {"Ag": 101, "Mn": 577, "F": 107}, "rms_displacement_along_one_axis_at_298_K_Å": null, "rms_displacement_along_one_axis_at_0_K_Å": null, "rms_displacement_by_axis_at_298_K_Å": null}, "ground_state": {"method": "r²SCAN+U", "program": "dft", "energy_above_hull_meV_per_atom": 0, "magnetic_order": "ferromagnetic", "kind_of_order_is_decided_in_this_method": false}, "notes_on_the_results": {"notes": ["The mode of 4 cm⁻¹ at Γ is within the calculation's noise of zero, and so might be imaginary.", "The zone's boundary is listed only where a wave doubles the cell. The softest mode there has 78% of its kinetic energy on Ag and 18% on F, and moves the atoms mostly perpendicular to c.", "A mode at Γ or on the zone's boundary is too soft, beside the calculation's noise, to be sure of its frequency or that it's real, so the displacements are unsettled and may be far off, and the sums at 50 to 200 K are less sure than the rest.", "It's calculated as a metal, without LO–TO splitting, so if the real crystal has a gap, the top of each band of modes may be too low.", "The forces are those of its calculated ferromagnetic order at 0 K.", "The remaining notes are on the crystal's structure and ground state.", "The crystal's relaxation began in space group P-1 with 12 atoms in the primitive cell, and ended within 0.03 Å of the higher symmetry of space group R-3.", "Learned potentials relaxed some other structures of this formula and put them higher, and DFT didn't calculate them, so one may still be lower.", "The magnetic order is undecided, since the lowest states are too close to rank with confidence.", "The ground state's Fermi level lies about 0.3 eV below a gap of about 0.9 eV, with 1 hole between them for every 12 atoms.", "The crystal comes out as a metal with its U, which suits insulators: a U favours moments, and an order of charges or orbitals that would open a gap can be missed."]}, "run_times": {"this_property": ["r²SCAN+U single point, 80 runs (spin-polarised): from 13 s (12 atoms, 432 k-points) to 3.7 min (24 atoms, 448 k-points) on 16 vCPUs (AMD EPYC), summing to 2.3 h.", "phonopy, phonon spectrum and thermal properties from given force constants (12 atoms): 2 s on 4 vCPUs (AMD EPYC).", "phonopy, phonon density of states from given force constants (12 atoms): 2 s on 4 vCPUs (Intel Xeon).", "phonopy, phonon dispersion from given force constants (12 atoms): 2 s on 4 vCPUs (Intel Xeon).", "Together these used 36 vCPU-hours."]}}